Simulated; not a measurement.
{"formula": "Rb2NaRhH6", "space_group": "P-3m1", "property": "lattice thermal conductivity", "of": {"temperature_K": 300}, "method": {"name": "the phonons' Boltzmann equation with three-phonon, four-phonon and isotope scattering, and wave-like tunnelling between branches, on forces from r²SCAN", "program": "The DFT code, phono3py 4.13 and FourPhonon 1.3, with our own scripts for the force constants", "known_error": "In our test of r²SCAN near 300 K on 7 crystals with such strongly damped phonons, it was typically a factor of 1.4 from the measured value, and mostly too low. None of those was a metal or a magnet, or held hydrogen."}, "notes": ["The crystal is taken as perfectly ordered, and any mixing of its elements on one kind of site, as in a solid solution, would usually lower the conductivity, and greatly if their masses differ widely.", "The conductivity is a mean over directions, for the perfect lattice as it is at 0 K, whether or not that survives to this temperature.", "The force constants were fitted to the forces in 96 randomly displaced supercells, with Born charges found by perturbation theory with r²SCAN.", "The strongest bonds set the cubic forces' share, which says little of a loosely held atom.", "The carriers' medians are weighted by the heat that each mode carries, and that of the free path needn't be the product of the other two. These medians follow whichever modes still carry the heat, so more scattering can raise them.", "Branches are counted from the lowest at each wavevector.", "The phonons' mesh has 891 wavevectors, and a listed mode's share of the heat is that of all its equivalent wavevectors together. The modes nearest Γ also stand for the longer waves that the mesh misses, so their shares, and those of the lowest frequencies, depend on the mesh.", "Tunnelling between branches is in the conductivity, and is left out of the shares of the heat and of the medians.", "Hydrogen's zero-point motion is large, and its effect on the force constants is left out. In our test, r²SCAN gave LiH 1.5 times its measured conductivity, and NaH 3 times a pressed pellet's.", "Wavevectors q are in the reciprocal axes of the conventional cell.", "The remaining notes are on the crystal's structure and ground state.", "The gap in r²SCAN is typically 20 to 30% too narrow, by our tests."], "caution": "Some of these results are doubtful; see the notes after them.", "values": {"conductivity_W_per_m_K": 3.3, "conductivity_by_axis_W_per_m_K": {"a": 2.6, "b": 2.6, "c": 4.7}, "isotopically_pure_conductivity_W_per_m_K": 3.3, "conductivity_in_100_nm_grains_W_per_m_K": 2.5, "conductivity_by_axis_within_one_100_nm_grain_W_per_m_K": {"a": 1.9, "b": 1.9, "c": 3.6}, "frequency_below_which_heat_is_carried_in_100_nm_grains_cm-1": {"50%": 50, "90%": 129}, "percent_of_heat_by_the_lowest_three_branches_in_100_nm_grains": 55, "lattice_thermal_diffusivity_mm2_per_s": 2.5, "isochoric_heat_capacity_MJ_per_m3_K": 1.29, "heat_carriers": {"median_free_path_nm": 18, "median_speed_km_per_s": 1.9, "median_lifetime_ps": 10, "percent_of_heat_capacity_that_carries_half_the_heat": 3.8}, "frequency_below_which_heat_is_carried_cm-1": {"50%": 42, "90%": 117}, "percent_of_heat_by_frequency_cm-1": {"0 to 20": 12, "20 to 40": 36, "40 to 60": 15, "60 to 80": 8, "80 to 100": 11, "100 to 120": 9, "120 to 140": 3, "140 to 160": 3, "over 160": 3}, "percent_of_heat_by_branch": {"1": 24, "2": 22, "3": 17, "4": 5, "5": 2, "6": 4, "7 to 30": 26}, "modes_that_carry_the_most_heat": [{"branch": 3, "at": "q = (1/9, 0, 0)", "equivalent_wavevectors": 6, "frequency_cm-1": 23, "speed_km_per_s": 3.1, "lifetime_ps": 31, "percent_of_heat": 3.0}, {"branch": 2, "at": "q = (1/9, 0, 0)", "equivalent_wavevectors": 6, "frequency_cm-1": 14, "speed_km_per_s": 1.9, "lifetime_ps": 68, "percent_of_heat": 2.4}, {"branch": 2, "at": "q = (0, 1/9, 1/11)", "equivalent_wavevectors": 6, "frequency_cm-1": 22, "speed_km_per_s": 2.6, "lifetime_ps": 43, "percent_of_heat": 2.3}, {"branch": 3, "at": "q = (0, 0, 1/11)", "equivalent_wavevectors": 2, "frequency_cm-1": 21, "speed_km_per_s": 3.5, "lifetime_ps": 73, "percent_of_heat": 2.3}, {"branch": 2, "at": "q = (1/9, 0, 1/11)", "equivalent_wavevectors": 6, "frequency_cm-1": 22, "speed_km_per_s": 2.5, "lifetime_ps": 45, "percent_of_heat": 2.2}, {"branch": 1, "at": "q = (1/9, 0, 1/11)", "equivalent_wavevectors": 6, "frequency_cm-1": 15, "speed_km_per_s": 1.8, "lifetime_ps": 82, "percent_of_heat": 2.1}, {"branch": 1, "at": "q = (1/9, 0, 0)", "equivalent_wavevectors": 6, "frequency_cm-1": 8, "speed_km_per_s": 1.2, "lifetime_ps": 140, "percent_of_heat": 1.9}, {"branch": 3, "at": "q = (0, 1/9, 1/11)", "equivalent_wavevectors": 6, "frequency_cm-1": 24, "speed_km_per_s": 2.6, "lifetime_ps": 33, "percent_of_heat": 1.9}], "heat_capacity_weighted_anharmonic_linewidth_percent_of_frequency": 7.3, "that_linewidth_without_four_phonon_scattering_percent": 1.8, "cubic_forces_at_classical_thermal_displacements_percent_of_harmonic": 21, "four_phonon_percent_of_heat_carrying_phonons_scattering": 10, "tunnelling_percent_of_conductivity": 6}, "structure": {"cell": {"a": 6.067, "c": 5.594}, "sites": [["Rb", "2d", "1/3", "2/3", 0.3229], ["Na", "1a", 0, 0, 0], ["Rh", "1b", 0, 0, 0.5], ["H", "6i", 0.1309, 0.8691, 0.6708]], "relaxed_in": "r²SCAN", "starting_structure": "a calculated one from the Alexandria database"}, "ground_state": {"method": "r²SCAN", "program": "dft", "energy_above_hull_meV_per_atom": 0, "magnetic_order": "none"}, "notes_on_the_results": {"notes": ["The conductivity would be 19% higher without four-phonon scattering, and 3% lower in the relaxation-time approximation.", "Our own correction for the longest sound waves, which phono3py's mesh samples poorly, gives 8% of the conductivity.", "The grains' walls are taken to scatter every phonon. The conductivity in grains includes 0.21 W/(m K) of tunnelling, which was calculated again with the walls' scattering added to the modes' widths. The values by axis within one grain include tunnelling.", "Tunnelling isn't calculated again for the mean values without four-phonon scattering and with one isotope of each element, but is held at 0.20 W/(m K).", "By the fitted force constants, the lowest optical mode at Γ is 62 cm⁻¹, moving the atoms mostly along c, with 100% of its kinetic energy on Rb; and the lowest mode of the waves that double the cell, at A, is 32 cm⁻¹, moving the atoms mostly perpendicular to c, with 60% of its kinetic energy on Rb and 38% on Rh. Under 40 cm⁻¹ the fit can be off by tens of cm⁻¹, and can hide a weak instability. A mode can be low because its atoms are heavy, so these shares needn't show which atom is held most loosely.", "At 300 K its phonons are strongly damped. Heat then also shifts their frequencies, which is left out, and can change the value by a third or more.", "The widths and the four-phonon share may be too high, and the conductivity too low, since the crystal has stiff bonds, with phonons up to 1822 cm⁻¹, and where such bonds swing, as in a molecular ion, this method can overstate four-phonon scattering.", "A separate calculation of its harmonic spectrum, by frozen waves, found no imaginary mode at its own wavevectors."]}, "run_times": {"this_property": ["Drawing of randomly displaced supercells: 1 s on 4 vCPUs (Intel Xeon).", "r²SCAN single point, 72 runs: from 4 s (40 atoms, 12 k-points) to 16 s (50 atoms, 9 k-points) on 16 vCPUs, summing to 9.4 min.", "r²SCAN single point, 28 runs: from 7 s (30 atoms, 12 k-points) to 9 s (40 atoms, 2×2×2 k-mesh) on 4 vCPUs (AMD EPYC), summing to 3.8 min.", "r²SCAN DFPT permittivity and Born charges with their ground state (10 atoms, 4×4×4 k-mesh, further k-points of its own for the field's response): 10 s on 16 vCPUs (Intel Xeon).", "phono3py and FourPhonon, phonon Boltzmann transport with three-phonon scattering and randomly sampled four-phonon processes, after a fit of force constants to given forces (10 atoms, 891 three-phonon q-points): 3.0 min on 16 vCPUs (Intel Xeon).", "Together these used 3.6 vCPU-hours."]}}